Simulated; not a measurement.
{"reaction": "ScBr3 + NH3 → ScBr2(NH2) + HBr", "what": "Exchange of Br in scandium tribromide with NH3, in the gas", "ligands": {"NH2": "amido"}, "about": "Each species is calculated as one uncharged molecule in vacuum, in its lowest form found, whatever its form in a real solid, liquid or vapour. Molecules are chosen to fill series, and some have never been made.", "series": ["Exchange of Br in MBr3 with NH3, in the gas", "Exchange of X in ScX3 with NH3, in the gas"], "method": {"program": "The DFT code, in Gaussian basis sets, with all electrons and scalar relativity (X2C).", "structures": "Shapes, conformers and spins were searched with the learned potential OrbMol-v2. The lowest few of each spin were then relaxed in PBE0-D3(BJ), which also gave the harmonic vibrations. That used x2c-TZVPPall on C and H, and the energies' basis on other atoms.", "energies": "Single points on those structures, each with a search for lower electronic states, in x2c-TZVPPall (quadruple zeta from K on) with added diffuse functions, and with no counterpoise correction. Open shells are unrestricted, and so is a singlet where that lowers it. Each species has the spin that is lowest in ωB97M-V, which is the main method. ωB97M(2) is a double hybrid.", "CCSD(T)": "On restricted Hartree–Fock orbitals, in x2c-TZVPPall, plus MP2's change on going to x2c-QZVPPall with added diffuse functions. Hf to Hg instead have cc-pwCVTZ-PP and cc-pwCVQZ-PP, with core potentials. The valence is correlated, with any shells just under it, and the rest is frozen. It isn't extrapolated to a complete basis.", "thermal_terms": "An ideal gas at 1 bar, of rigid rotors with PBE0-D3(BJ)'s unscaled harmonic vibrations. The entropy of modes under about 100 cm⁻¹ is damped by Grimme's formula. Only one conformer counts, so entropies and free energies of floppy molecules are rough. All the methods share these terms, and the spin–orbit shift.", "charges_and_bond_orders": "Intrinsic charges and spin populations come from the DFT code's own form of intrinsic atomic orbitals, and bond orders are Wiberg–Mayer indices in similar orbitals.", "spin_orbit_coupling": "Only degenerate radicals' first-order lowering is counted, from their PBE0 orbitals, or for a free atom from the DFT code's built-in PBE atom."}, "check_against_measurements": "This reaction counts as unchecked, as the check had too few cases like it. On 30 measured exchange enthalpies (nearly all the mean, per ligand, of replacing all of a centre's halides, methyls or hydrides with HF or water), ωB97M-V is off by a mean of 5 kJ/mol (11%), and passes the marks that were set beforehand.", "check_of_the_search": "Of 139 random reactions that were searched again, with 2.5 times the effort and other random starts, 0 of 263 species and 2 of 32 saddles came out over 4 kJ/mol lower. The largest fall in a barrier was 41 kJ/mol (13%). The reaction enthalpies moved by a mean of 0.1 kJ/mol (0.04%). That leaves out 1 whose repeat hadn't ended.", "products_less_reactants": {"enthalpy_at_298_K_kJ_per_mol": {"ωB97M-V": 85.9, "PBE0-D3(BJ)": 92.3, "r²SCAN-D4": 92.4, "ωB97M(2)": 92.8, "CCSD(T)": 88.0}, "agreement": "The 5 values agree on its sign. They span 7 kJ/mol, or 8% of ωB97M-V's.", "its_parts_kJ_per_mol": {"ωB97M-V electronic energy": 98.5, "spin–orbit shift": 0.0, "PBE0-D3(BJ) zero-point energy": -12.5, "heating to 298 K": 0.0}, "PBE0-D3(BJ)_entropy_at_298_K_J_per_mol_K": 10, "ωB97M-V_Gibbs_energy_at_1_bar_kJ_per_mol": {"298 K": 83, "500 K": 80, "700 K": 75}, "D3(BJ)_dispersion's_part_of_PBE0's_value_kJ_per_mol": 1.0}, "barrier": {"path": "One step, in the reactant's spin, in which one molecule of the co-reactant binds to the centre, and passes a hydrogen to the leaving ligand's donor atom. No other mechanism was searched, and one may be faster. Any complex of the two reactants isn't calculated here. Where a Lewis acid meets a base such as NH3 or H2O, the barrier from their complex can be higher by 100 kJ/mol or more.", "no_result": "In 48 tries the learned potential OrbMol-v2 found no saddle point that joins these reactants and products. That doesn't show that there is none."}, "species": [{"species": "ScBr3", "name": "scandium tribromide", "formula": "Br3Sc", "spin": "singlet", "starts_relaxed": {"by the learned potential": 16, "by DFT, until clearly higher": 3}, "in_PBE0-D3(BJ)": {"bonds_to_the_centre": [{"ligand": "Br", "count": 3, "distances_Å": {"Sc–Br": 2.417}, "bond_order": 0.98, "relaxed_force_constant_N_per_m": 188, "ligand's_intrinsic_charge_e": -0.41}], "angles_degrees": {"Br–Sc–Br": [120]}, "centre's_charge_e": {"intrinsic": 1.23, "Bader": 1.93}, "dipole_moment_D": 0.02, "highest_filled_level_eV": -8.53, "orbital_gap_eV": 5.31, "zero_point_energy_kJ_per_mol": 7.0, "entropy_at_298_K_J_per_mol_K": 358, "strongest_harmonic_infrared_bands_[cm⁻¹,km/mol]": [[387, 268]], "atoms_Å": "Sc 0.000 0.000 0.000; Br -1.568 -0.990 -1.550; Br -0.702 0.550 2.247; Br 2.274 0.432 -0.693"}}, {"species": "NH3", "name": "ammonia", "formula": "H3N", "smiles": "N", "spin": "singlet"}, {"species": "ScBr2(NH2)", "name": "amidodibromoscandium", "formula": "H2Br2NSc", "spin": "singlet", "starts_relaxed": {"by the learned potential": 24, "by DFT, until clearly higher": 3}, "in_PBE0-D3(BJ)": {"bonds_to_the_centre": [{"ligand": "Br", "count": 2, "distances_Å": {"Sc–Br": 2.451}, "bond_order": 0.89, "relaxed_force_constant_N_per_m": 170, "ligand's_intrinsic_charge_e": -0.48}, {"ligand": "NH2", "count": 1, "distances_Å": {"Sc–N": 1.936}, "bond_order": 1.11, "relaxed_force_constant_N_per_m": 317, "ligand's_intrinsic_charge_e": -0.35}], "angles_degrees": {"Br–Sc–Br": [128], "Br–Sc–N": [116]}, "centre's_charge_e": {"intrinsic": 1.3, "Bader": 1.97}, "dipole_moment_D": 2.74, "highest_filled_level_eV": -8.14, "orbital_gap_eV": 5.68, "zero_point_energy_kJ_per_mol": 69.2, "entropy_at_298_K_J_per_mol_K": 362, "strongest_harmonic_infrared_bands_[cm⁻¹,km/mol]": [[352, 57], [463, 107], [533, 166], [687, 162], [1527, 58]], "atoms_Å": "Sc 0.000 0.000 0.000; Br 0.466 -2.333 -0.588; Br 1.454 1.945 -0.331; N -1.717 0.352 0.821; H -2.054 1.260 1.118; H -2.431 -0.334 1.030"}}, {"species": "HBr", "name": "hydrogen bromide", "formula": "HBr", "smiles": "Br", "spin": "singlet"}], "run_times": ["search over shapes, conformers and spins, with the learned potential OrbMol-v2, 4 runs (2 to 6 atoms): 10 to 22 s each on 4 vCPUs (AMD EPYC).", "PBE0-D3(BJ) relaxations and vibrations, in the DFT code, 4 runs (2 to 6 atoms): 6 to 660 s each on 4 vCPUs (AMD EPYC).", "single points in four functionals, with PBE0's charges and bond orders, in the DFT code, 4 runs (2 to 6 atoms): 10 to 158 s each on 4 vCPUs (AMD EPYC).", "CCSD(T) in a triple-zeta basis, and MP2 in a quadruple-zeta one, in the DFT code (4 atoms): 26 s on 16 vCPUs (AMD EPYC).", "CCSD(T) in a triple-zeta basis, and MP2 in a quadruple-zeta one, in the DFT code, 2 runs (2 to 4 atoms): 3 s each on 4 vCPUs (AMD EPYC).", "CCSD(T) in a triple-zeta basis, and MP2 in a quadruple-zeta one, in the DFT code (6 atoms): 50 s on 8 vCPUs (AMD EPYC).", "search for the saddle point, with the learned potential OrbMol-v2 (8 atoms): 279 s on 4 vCPUs (AMD EPYC)."]}